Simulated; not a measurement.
{"material": "amorphous AlNdO₃ on GaN", "family": "amorphous insulators on GaN and silicon carbide", "design": {"channel": "GaN", "host": "Al", "guest": "Nd", "share": 0.5, "nitrogen": 0}, "what": "one periodic stack of amorphous AlNdO₃ and GaN(0001), with two interfaces", "formula": "Al22Ga120Nd22H18N120O75", "method": "Quenched from the melt with the learned potential PET-MAD, and partly relaxed in r²SCAN (our DFT code) with the channel's inner planes held. The barriers use this stack's line-up, HSE06 edges for the channel, and dielectric-dependent PBE0 edges for the vibrating glass. The channel is two mirrored halves, whose backs are capped with hydrogen and face each other across a gap.", "check_against_measurements": {"summary": "Barriers for holes were compared with 18 photoemission values from three groups, mostly of simple oxides on GaN. A change of insulator within one group's values was 0.63 eV off, against 1.03 eV for predicting no change, but among the metal oxides alone it was hardly better than predicting no change. Barriers for electrons failed the same check (1.6 eV off, no better than no change), and oxynitrides, the interface's own dipole and the other properties are unchecked.", "properties": {"barrier for holes": {"bar": "missed, with an error in a change of 0.63 eV, where 0.5 was allowed and predicting no change gives 1.03", "least_change_taken_as_resolved": "0.65 eV"}}, "failed": {"barrier for electrons": "an error in a change of 1.63 eV, against a bar of 0.50 and 1.60 for predicting no change"}}, "known_limit": "Against 12 measured cases on GaN and SiC, ten of this method's conduction edges were within about 0.8 eV, as often high as low. MgO's was about 3 eV too low, and that of an oxide of Al and Ti 1.5 eV too high. So a change in the barrier for electrons between insulators was no better than predicting none. Where our DFT code holds a lanthanide's 4f shell in the core, it uses pslibrary's PAW files with an added f projector. That projector was set by agreement with VASP, so a repeat in VASP isn't wholly independent.", "caveats": ["The learned potential treated Nd as La. DFT has Nd with its 4f shell in the core, so the edges leave out any 4f levels.", "By our own rule, a cell is partly crystallised if its cations' strongest Bragg peak is over half a perfect crystal's. Glassy ones have 0.15 to 0.4 of it, and some lie between.", "The hybrid's gaps of these glasses can miss those of real films by about 2 eV either way. Silica's is 9.9 eV against a measured 8.9 (Afanas'ev and Stesmans, 2000), and MgO's barriers on GaN are 2.3 eV for holes and 0.1 for electrons, against a measured 1.2 and 2.8 (Supardan and colleagues, 2019)."], "against_photoemission": "This very pair wasn't compared. In the check's Al₂O₃ on GaN, the insulator's conduction edge over the channel's valence edge is 0.13 eV above the median of 3 series of measurements (whose values span 0.8 eV), and the barrier for holes is within 0.1 eV of the median of 2 series of measurements (whose values span 0.8 eV). In the check's Al₀.₆₄Ti₀.₃₆O₁.₆₈ on GaN, the insulator's conduction edge over the channel's valence edge is 1.55 eV above one group's measured value, and the barrier for holes is 0.66 eV above one group's measured value. This design may miss by another amount.", "quench_ps": 13.8, "partly_crystallised": false, "strongest_bragg_peak_of_the_cations": 0.281, "barriers_ev": {"electrons": 2.018, "holes": 0.912}, "r2scan_gap_at_one_k_point_ev": 2.074, "largest_force_left_ev_angstrom": 0.042, "structure_from_learned_potential": {"lattice_angstrom": [[9.567, 5.524, 0.0], [-9.567, 5.524, 0.0], [0.0, 0.0, 47.326]], "sites_fractional": [["Ga", 0.9991, 0.503, 0.5886], ["Ga", 0.1664, 0.8366, 0.5918], ["Ga", 0.9982, 0.0015, 0.5924], ["Ga", 0.1673, 0.336, 0.5928], ["Ga", 0.3348, 0.6678, 0.5844], ["Ga", 0.328, 0.1634, 0.5961], ["Ga", 0.5053, 0.4976, 0.594], ["Ga", 0.6686, 0.8378, 0.5942], ["Ga", 0.4976, 0.0003, 0.594], ["Ga", 0.667, 0.3335, 0.5903], ["Ga", 0.8342, 0.6713, 0.5907], ["Ga", 0.8367, 0.1718, 0.5927], ["N", 0.1686, 0.6702, 0.5783], ["N", 0.333, 0.0023, 0.5796], ["N", 0.1664, 0.169, 0.5801], ["N", 0.3375, 0.5008, 0.5796], ["N", 0.5013, 0.8359, 0.5789], ["N", 0.4955, 0.3282, 0.5795], ["N", 0.6661, 0.6696, 0.5797], ["N", 0.8327, 0.0029, 0.5794], ["N", 0.6663, 0.1646, 0.5795], ["N", 0.8326, 0.504, 0.5774], ["N", 0.0004, 0.8362, 0.578], ["N", 0.0023, 0.3369, 0.5779], ["Ga", 0.1657, 0.6677, 0.5364], ["Ga", 0.334, 0.0015, 0.5384], ["Ga", 0.1672, 0.1664, 0.5385], ["Ga", 0.334, 0.4978, 0.5373], ["Ga", 0.5028, 0.8363, 0.5372], ["Ga", 0.4983, 0.3318, 0.5383], ["Ga", 0.6662, 0.6671, 0.5382], ["Ga", 0.8335, 0.0004, 0.5382], ["Ga", 0.6668, 0.166, 0.5381], ["Ga", 0.8324, 0.5005, 0.5367], ["Ga", 1.0, 0.834, 0.5374], ["Ga", 0.0, 0.3325, 0.5372], ["N", 0.0, 0.5, 0.5245], ["N", 0.1667, 0.8333, 0.5245], ["N", 0.0, 0.0, 0.5245], ["N", 0.1667, 0.3333, 0.5245], ["N", 0.3333, 0.6667, 0.5245], ["N", 0.3333, 0.1667, 0.5245], ["N", 0.5, 0.5, 0.5245], ["N", 0.6667, 0.8333, 0.5245], ["N", 0.5, 0.0, 0.5245], ["N", 0.6667, 0.3333, 0.5245], ["N", 0.8333, 0.6667, 0.5245], ["N", 0.8333, 0.1667, 0.5245], ["Ga", 0.0, 0.5, 0.4831], ["Ga", 0.1667, 0.8333, 0.4831], ["Ga", 0.0, 0.0, 0.4831], ["Ga", 0.1667, 0.3333, 0.4831], ["Ga", 0.3333, 0.6667, 0.4831], ["Ga", 0.3333, 0.1667, 0.4831], ["Ga", 0.5, 0.5, 0.4831], ["Ga", 0.6667, 0.8333, 0.4831], ["Ga", 0.5, 0.0, 0.4831], ["Ga", 0.6667, 0.3333, 0.4831], ["Ga", 0.8333, 0.6667, 0.4831], ["Ga", 0.8333, 0.1667, 0.4831], ["N", 0.1667, 0.6667, 0.4696], ["N", 0.3333, 1.0, 0.4696], ["N", 0.1667, 0.1667, 0.4696], ["N", 0.3333, 0.5, 0.4696], ["N", 0.5, 0.8333, 0.4696], ["N", 0.5, 0.3333, 0.4696], ["N", 0.6667, 0.6667, 0.4696], ["N", 0.8333, 1.0, 0.4696], ["N", 0.6667, 0.1667, 0.4696], ["N", 0.8333, 0.5, 0.4696], ["N", 0.0, 0.8333, 0.4696], ["N", 1.0, 0.3333, 0.4696], ["Ga", 0.1667, 0.6667, 0.4282], ["Ga", 0.3333, 1.0, 0.4282], ["Ga", 0.1667, 0.1667, 0.4282], ["Ga", 0.3333, 0.5, 0.4282], ["Ga", 0.5, 0.8333, 0.4282], ["Ga", 0.5, 0.3333, 0.4282], ["Ga", 0.6667, 0.6667, 0.4282], ["Ga", 0.8333, 1.0, 0.4282], ["Ga", 0.6667, 0.1667, 0.4282], ["Ga", 0.8333, 0.5, 0.4282], ["Ga", 0.0, 0.8333, 0.4282], ["Ga", 1.0, 0.3333, 0.4282], ["N", 0.0, 0.5, 0.4147], ["N", 0.1667, 0.8333, 0.4147], ["N", 0.0, 0.0, 0.4147], ["N", 0.1667, 0.3333, 0.4147], ["N", 0.3333, 0.6667, 0.4147], ["N", 0.3333, 0.1667, 0.4147], ["N", 0.5, 0.5, 0.4147], ["N", 0.6667, 0.8333, 0.4147], ["N", 0.5, 0.0, 0.4147], ["N", 0.6667, 0.3333, 0.4147], ["N", 0.8333, 0.6667, 0.4147], ["N", 0.8333, 0.1667, 0.4147], ["Ga", 0.0, 0.5, 0.3733], ["Ga", 0.1667, 0.8333, 0.3733], ["Ga", 0.0, 0.0, 0.3733], ["Ga", 0.1667, 0.3333, 0.3733], ["Ga", 0.3333, 0.6667, 0.3733], ["Ga", 0.3333, 0.1667, 0.3733], ["Ga", 0.5, 0.5, 0.3733], ["Ga", 0.6667, 0.8333, 0.3733], ["Ga", 0.5, 0.0, 0.3733], ["Ga", 0.6667, 0.3333, 0.3733], ["Ga", 0.8333, 0.6667, 0.3733], ["Ga", 0.8333, 0.1667, 0.3733], ["N", 0.1667, 0.6667, 0.3598], ["N", 0.3333, 1.0, 0.3598], ["N", 0.1667, 0.1667, 0.3598], ["N", 0.3333, 0.5, 0.3598], ["N", 0.5, 0.8333, 0.3598], ["N", 0.5, 0.3333, 0.3598], ["N", 0.6667, 0.6667, 0.3598], ["N", 0.8333, 1.0, 0.3598], ["N", 0.6667, 0.1667, 0.3598], ["N", 0.8333, 0.5, 0.3598], ["N", 0.0, 0.8333, 0.3598], ["N", 1.0, 0.3333, 0.3598], ["H", 0.3333, 1.0, 0.3383], ["H", 0.1667, 0.1667, 0.3383], ["H", 0.3333, 0.5, 0.3383], ["H", 0.5, 0.8333, 0.3383], ["H", 0.6667, 0.6667, 0.3383], ["H", 0.6667, 0.1667, 0.3383], ["H", 0.8333, 0.5, 0.3383], ["H", 0.0, 0.8333, 0.3383], ["H", 1.0, 0.3333, 0.3383], ["Ga", 0.0008, 0.4967, 0.0007], ["Ga", 0.1698, 0.8335, 0.0046], ["Ga", 0.999, 0.9935, 0.0042], ["Ga", 0.1706, 0.3344, 0.0027], ["Ga", 0.3359, 0.6685, 0.0008], ["Ga", 0.3343, 0.167, 0.9979], ["Ga", 0.5058, 0.5017, 0.996], ["Ga", 0.667, 0.834, 0.0017], ["Ga", 0.5007, 0.0047, 0.0001], ["Ga", 0.6684, 0.3323, 0.9984], ["Ga", 0.8409, 0.6701, 0.9998], ["Ga", 0.8389, 0.1638, 0.998], ["N", 0.1681, 0.6624, 0.0149], ["N", 0.3373, 0.0051, 0.0142], ["N", 0.1699, 0.1647, 0.0143], ["N", 0.3403, 0.5034, 0.0124], ["N", 0.4988, 0.8366, 0.0139], ["N", 0.5016, 0.3341, 0.012], ["N", 0.6692, 0.6664, 0.0125], ["N", 0.8331, 0.9992, 0.0147], ["N", 0.6725, 0.167, 0.012], ["N", 0.8334, 0.4977, 0.0128], ["N", 0.0022, 0.8308, 0.0161], ["N", 0.0003, 0.3305, 0.0139], ["Ga", 0.1668, 0.6652, 0.0556], ["Ga", 0.3348, 0.0021, 0.0553], ["Ga", 0.1683, 0.1664, 0.0553], ["Ga", 0.3356, 0.5011, 0.0545], ["Ga", 0.4996, 0.8341, 0.0551], ["Ga", 0.5002, 0.3337, 0.0537], ["Ga", 0.6666, 0.6657, 0.0542], ["Ga", 0.8328, 0.0006, 0.0555], ["Ga", 0.6681, 0.1672, 0.0541], ["Ga", 0.833, 0.4995, 0.0544], ["Ga", 0.9994, 0.8323, 0.0564], ["Ga", 0.9993, 0.3325, 0.055], ["N", 0.0, 0.5, 0.0684], ["N", 0.1667, 0.8333, 0.0684], ["N", 0.0, 0.0, 0.0684], ["N", 0.1667, 0.3333, 0.0684], ["N", 0.3333, 0.6667, 0.0684], ["N", 0.3333, 0.1667, 0.0684], ["N", 0.5, 0.5, 0.0684], ["N", 0.6667, 0.8333, 0.0684], ["N", 0.5, 0.0, 0.0684], ["N", 0.6667, 0.3333, 0.0684], ["N", 0.8333, 0.6667, 0.0684], ["N", 0.8333, 0.1667, 0.0684], ["Ga", 0.0, 0.5, 0.1098], ["Ga", 0.1667, 0.8333, 0.1098], ["Ga", 0.0, 0.0, 0.1098], ["Ga", 0.1667, 0.3333, 0.1098], ["Ga", 0.3333, 0.6667, 0.1098], ["Ga", 0.3333, 0.1667, 0.1098], ["Ga", 0.5, 0.5, 0.1098], ["Ga", 0.6667, 0.8333, 0.1098], ["Ga", 0.5, 0.0, 0.1098], ["Ga", 0.6667, 0.3333, 0.1098], ["Ga", 0.8333, 0.6667, 0.1098], ["Ga", 0.8333, 0.1667, 0.1098], ["N", 0.1667, 0.6667, 0.1233], ["N", 0.3333, 1.0, 0.1233], ["N", 0.1667, 0.1667, 0.1233], ["N", 0.3333, 0.5, 0.1233], ["N", 0.5, 0.8333, 0.1233], ["N", 0.5, 0.3333, 0.1233], ["N", 0.6667, 0.6667, 0.1233], ["N", 0.8333, 1.0, 0.1233], ["N", 0.6667, 0.1667, 0.1233], ["N", 0.8333, 0.5, 0.1233], ["N", 0.0, 0.8333, 0.1233], ["N", 1.0, 0.3333, 0.1233], ["Ga", 0.1667, 0.6667, 0.1646], ["Ga", 0.3333, 1.0, 0.1646], ["Ga", 0.1667, 0.1667, 0.1646], ["Ga", 0.3333, 0.5, 0.1646], ["Ga", 0.5, 0.8333, 0.1646], ["Ga", 0.5, 0.3333, 0.1646], ["Ga", 0.6667, 0.6667, 0.1646], ["Ga", 0.8333, 1.0, 0.1646], ["Ga", 0.6667, 0.1667, 0.1646], ["Ga", 0.8333, 0.5, 0.1646], ["Ga", 0.0, 0.8333, 0.1646], ["Ga", 1.0, 0.3333, 0.1646], ["N", 0.0, 0.5, 0.1782], ["N", 0.1667, 0.8333, 0.1782], ["N", 0.0, 0.0, 0.1782], ["N", 0.1667, 0.3333, 0.1782], ["N", 0.3333, 0.6667, 0.1782], ["N", 0.3333, 0.1667, 0.1782], ["N", 0.5, 0.5, 0.1782], ["N", 0.6667, 0.8333, 0.1782], ["N", 0.5, 0.0, 0.1782], ["N", 0.6667, 0.3333, 0.1782], ["N", 0.8333, 0.6667, 0.1782], ["N", 0.8333, 0.1667, 0.1782], ["Ga", 0.0, 0.5, 0.2195], ["Ga", 0.1667, 0.8333, 0.2195], ["Ga", 0.0, 0.0, 0.2195], ["Ga", 0.1667, 0.3333, 0.2195], ["Ga", 0.3333, 0.6667, 0.2195], ["Ga", 0.3333, 0.1667, 0.2195], ["Ga", 0.5, 0.5, 0.2195], ["Ga", 0.6667, 0.8333, 0.2195], ["Ga", 0.5, 0.0, 0.2195], ["Ga", 0.6667, 0.3333, 0.2195], ["Ga", 0.8333, 0.6667, 0.2195], ["Ga", 0.8333, 0.1667, 0.2195], ["N", 0.1667, 0.6667, 0.233], ["N", 0.3333, 1.0, 0.233], ["N", 0.1667, 0.1667, 0.233], ["N", 0.3333, 0.5, 0.233], ["N", 0.5, 0.8333, 0.233], ["N", 0.5, 0.3333, 0.233], ["N", 0.6667, 0.6667, 0.233], ["N", 0.8333, 1.0, 0.233], ["N", 0.6667, 0.1667, 0.233], ["N", 0.8333, 0.5, 0.233], ["N", 0.0, 0.8333, 0.233], ["N", 1.0, 0.3333, 0.233], ["H", 0.3333, 1.0, 0.2546], ["H", 0.1667, 0.1667, 0.2546], ["H", 0.3333, 0.5, 0.2546], ["H", 0.5, 0.8333, 0.2546], ["H", 0.6667, 0.6667, 0.2546], ["H", 0.6667, 0.1667, 0.2546], ["H", 0.8333, 0.5, 0.2546], ["H", 0.0, 0.8333, 0.2546], ["H", 1.0, 0.3333, 0.2546], ["O", 0.2916, 0.2972, 0.8788], ["Nd", 0.5025, 0.656, 0.6592], ["Nd", 0.946, 0.3568, 0.9191], ["Nd", 0.3128, 0.6785, 0.8913], ["Nd", 0.1477, 0.7304, 0.7562], ["O", 0.8694, 0.2032, 0.6312], ["O", 0.4865, 0.9871, 0.6322], ["O", 0.5542, 0.4198, 0.857], ["Nd", 0.0922, 0.0944, 0.8691], ["O", 0.7513, 0.0826, 0.7494], ["O", 0.1571, 0.3558, 0.6311], ["Al", 0.1586, 0.2029, 0.7444], ["O", 0.2606, 0.888, 0.8197], ["O", 0.8268, 0.553, 0.8267], ["Nd", 0.833, 0.7616, 0.7706], ["Al", 0.6443, 0.7628, 0.7201], ["Al", 0.928, 0.523, 0.8009], ["O", 0.3169, 0.6893, 0.6706], ["O", 0.4096, 0.7205, 0.8142], ["Nd", 0.3197, 0.358, 0.9266], ["O", 0.9066, 0.5999, 0.7707], ["O", 0.6408, 0.8502, 0.9639], ["O", 0.6574, 0.3145, 0.9589], ["O", 0.9236, 0.1031, 0.8392], ["O", 0.5129, 0.5003, 0.9568], ["Al", 0.5328, 0.6932, 0.8353], ["O", 0.1384, 0.1351, 0.7784], ["O", 0.0281, 0.5079, 0.962], ["O", 0.1446, 0.7079, 0.9167], ["O", 0.0426, 0.2702, 0.7425], ["O", 0.0513, 0.8819, 0.6796], ["Nd", 0.3148, 0.8947, 0.6658], ["O", 0.8246, 0.8234, 0.7215], ["Al", 0.0067, 0.9111, 0.7141], ["O", 0.3722, 0.1319, 0.8492], ["O", 0.5281, 0.5907, 0.7076], ["O", 0.8981, 0.111, 0.6913], ["O", 0.3227, 0.3645, 0.6835], ["Nd", 0.7271, 0.536, 0.9315], ["O", 0.1254, 0.096, 0.7149], ["Al", 0.4982, 0.855, 0.9485], ["O", 0.87, 0.6887, 0.9619], ["Nd", 0.5134, 0.2998, 0.6605], ["Al", 0.3853, 0.4082, 0.8516], ["Al", 0.519, 0.2523, 0.8707], ["O", 0.5157, 0.4892, 0.6321], ["O", 0.8543, 0.4863, 0.9004], ["O", 0.426, 0.0261, 0.7643], ["O", 0.5975, 0.6055, 0.8124], ["Nd", 0.0931, 0.8959, 0.9315], ["O", 0.9892, 0.9869, 0.9653], ["O", 0.0796, 0.1216, 0.919], ["Nd", 0.3864, 0.5309, 0.7795], ["Nd", 0.6548, 0.036, 0.8669], ["O", 0.8702, 0.7769, 0.9063], ["O", 0.8595, 0.6736, 0.6307], ["O", 0.0658, 0.5914, 0.7165], ["Al", 0.0116, 0.3668, 0.6423], ["O", 0.516, 0.0911, 0.6868], ["O", 0.4994, 0.0129, 0.9584], ["O", 0.1621, 0.9254, 0.8803], ["O", 0.6569, 0.0797, 0.8119], ["Al", 0.165, 0.6703, 0.9514], ["Nd", 0.5878, 0.1858, 0.7314], ["Al", 0.8423, 0.5116, 0.6416], ["Nd", 0.2325, 0.5293, 0.7074], ["O", 0.1145, 0.6011, 0.7999], ["O", 0.6543, 0.8459, 0.6323], ["O", 0.8217, 0.3016, 0.7168], ["O", 0.314, 0.155, 0.6352], ["O", 0.9505, 0.8676, 0.8414], ["O", 0.3285, 0.3547, 0.8169], ["Nd", 0.7824, 0.9203, 0.924], ["Nd", 0.3322, 0.129, 0.7984], ["O", 0.3474, 0.16, 0.9581], ["O", 0.8794, 0.162, 0.959], ["O", 0.6053, 0.8495, 0.694], ["O", 0.8297, 0.1181, 0.8994], ["O", 0.4163, 0.9059, 0.868], ["Nd", 0.6942, 0.0388, 0.6639], ["Al", 0.6438, 0.478, 0.8238], ["O", 0.1778, 0.8206, 0.9666], ["O", 0.1792, 0.4511, 0.9109], ["O", 0.3133, 0.6498, 0.7504], ["O", 0.3277, 0.3599, 0.7432], ["Al", 0.9255, 0.4557, 0.6981], ["O", 0.1696, 0.3081, 0.9643], ["Nd", 0.9638, 0.6854, 0.8692], ["O", 0.6022, 0.732, 0.7569], ["Al", 0.8358, 0.9212, 0.8313], ["O", 0.858, 0.3423, 0.8024], ["O", 0.9875, 0.5008, 0.6279], ["O", 0.6953, 0.3612, 0.6284], ["Al", 0.4346, 0.4105, 0.713], ["O", 0.0289, 0.3994, 0.6781], ["Al", 0.6889, 0.2499, 0.8175], ["Nd", 0.9314, 0.1759, 0.7918], ["O", 0.5436, 0.852, 0.9133], ["O", 0.4222, 0.5776, 0.8604], ["O", 0.6605, 0.2458, 0.8544], ["Al", 0.0318, 0.1516, 0.9529], ["O", 0.146, 0.8281, 0.6302], ["O", 0.0533, 0.8623, 0.7455], ["O", 0.8207, 0.4916, 0.6771], ["O", 0.587, 0.3212, 0.8028], ["Al", 0.2959, 0.9502, 0.8563], ["Al", 0.5032, 0.1719, 0.9439], ["Al", 0.2441, 0.7185, 0.8233], ["O", 0.3389, 0.7012, 0.9597], ["Al", 0.883, 0.1832, 0.7233], ["O", 0.9908, 0.9779, 0.631], ["Al", 0.0009, 0.8352, 0.6444], ["Nd", 0.5637, 0.9161, 0.7772], ["O", 0.1615, 0.6616, 0.8558], ["Nd", 0.1146, 0.1633, 0.6666], ["O", 0.6729, 0.8421, 0.8487], ["O", 0.8038, 0.9285, 0.7951], ["O", 0.5081, 0.2224, 0.9077], ["O", 0.537, 0.3365, 0.7107]]}, "structure_after_r2scan": {"lattice_angstrom": [[9.567, 5.524, 0.0], [-9.567, 5.524, 0.0], [0.0, 0.0, 47.326]], "sites_fractional": [["Ga", 0.9972, 0.5007, 0.5898], ["Ga", 0.1656, 0.8359, 0.5923], ["Ga", 0.997, 0.0006, 0.5934], ["Ga", 0.1636, 0.3323, 0.5938], ["Ga", 0.334, 0.6672, 0.5854], ["Ga", 0.3272, 0.1625, 0.5966], ["Ga", 0.5037, 0.4961, 0.5952], ["Ga", 0.6651, 0.8337, 0.5951], ["Ga", 0.4954, 0.9973, 0.5942], ["Ga", 0.6651, 0.3325, 0.5911], ["Ga", 0.8336, 0.6703, 0.5916], ["Ga", 0.833, 0.1693, 0.5933], ["N", 0.1666, 0.6683, 0.5788], ["N", 0.3318, 0.0012, 0.5798], ["N", 0.1652, 0.1672, 0.5804], ["N", 0.3345, 0.4985, 0.5805], ["N", 0.5004, 0.8341, 0.5787], ["N", 0.4944, 0.3278, 0.5798], ["N", 0.6651, 0.6672, 0.5802], ["N", 0.8305, 0.0006, 0.5802], ["N", 0.664, 0.1638, 0.5797], ["N", 0.8318, 0.503, 0.5779], ["N", 0.9993, 0.8355, 0.5785], ["N", 0.9997, 0.3347, 0.5783], ["Ga", 0.1655, 0.6675, 0.5369], ["Ga", 0.3339, 0.0016, 0.5387], ["Ga", 0.167, 0.1662, 0.5389], ["Ga", 0.3337, 0.4974, 0.5379], ["Ga", 0.5026, 0.8359, 0.5374], ["Ga", 0.4981, 0.3317, 0.5387], ["Ga", 0.6662, 0.6669, 0.5387], ["Ga", 0.8331, 0.0001, 0.5388], ["Ga", 0.6664, 0.166, 0.5384], ["Ga", 0.8324, 0.5005, 0.5372], ["Ga", 0.9997, 0.834, 0.5378], ["Ga", 0.9998, 0.3324, 0.5377], ["N", 0.0, 0.5, 0.5245], ["N", 0.1667, 0.8333, 0.5245], ["N", 0.0, 0.0, 0.5245], ["N", 0.1667, 0.3333, 0.5245], ["N", 0.3333, 0.6667, 0.5245], ["N", 0.3333, 0.1667, 0.5245], ["N", 0.5, 0.5, 0.5245], ["N", 0.6667, 0.8333, 0.5245], ["N", 0.5, 0.0, 0.5245], ["N", 0.6667, 0.3333, 0.5245], ["N", 0.8333, 0.6667, 0.5245], ["N", 0.8333, 0.1667, 0.5245], ["Ga", 0.0, 0.5, 0.4831], ["Ga", 0.1667, 0.8333, 0.4831], ["Ga", 0.0, 0.0, 0.4831], ["Ga", 0.1667, 0.3333, 0.4831], ["Ga", 0.3333, 0.6667, 0.4831], ["Ga", 0.3333, 0.1667, 0.4831], ["Ga", 0.5, 0.5, 0.4831], ["Ga", 0.6667, 0.8333, 0.4831], ["Ga", 0.5, 0.0, 0.4831], ["Ga", 0.6667, 0.3333, 0.4831], ["Ga", 0.8333, 0.6667, 0.4831], ["Ga", 0.8333, 0.1667, 0.4831], ["N", 0.1667, 0.6667, 0.4696], ["N", 0.3333, 1.0, 0.4696], ["N", 0.1667, 0.1667, 0.4696], ["N", 0.3333, 0.5, 0.4696], ["N", 0.5, 0.8333, 0.4696], ["N", 0.5, 0.3333, 0.4696], ["N", 0.6667, 0.6667, 0.4696], ["N", 0.8333, 1.0, 0.4696], ["N", 0.6667, 0.1667, 0.4696], ["N", 0.8333, 0.5, 0.4696], ["N", 0.0, 0.8333, 0.4696], ["N", 1.0, 0.3333, 0.4696], ["Ga", 0.1667, 0.6667, 0.4282], ["Ga", 0.3333, 1.0, 0.4282], ["Ga", 0.1667, 0.1667, 0.4282], ["Ga", 0.3333, 0.5, 0.4282], ["Ga", 0.5, 0.8333, 0.4282], ["Ga", 0.5, 0.3333, 0.4282], ["Ga", 0.6667, 0.6667, 0.4282], ["Ga", 0.8333, 1.0, 0.4282], ["Ga", 0.6667, 0.1667, 0.4282], ["Ga", 0.8333, 0.5, 0.4282], ["Ga", 0.0, 0.8333, 0.4282], ["Ga", 1.0, 0.3333, 0.4282], ["N", 0.0, 0.5, 0.4147], ["N", 0.1667, 0.8333, 0.4147], ["N", 0.0, 0.0, 0.4147], ["N", 0.1667, 0.3333, 0.4147], ["N", 0.3333, 0.6667, 0.4147], ["N", 0.3333, 0.1667, 0.4147], ["N", 0.5, 0.5, 0.4147], ["N", 0.6667, 0.8333, 0.4147], ["N", 0.5, 0.0, 0.4147], ["N", 0.6667, 0.3333, 0.4147], ["N", 0.8333, 0.6667, 0.4147], ["N", 0.8333, 0.1667, 0.4147], ["Ga", 0.0, 0.5, 0.3733], ["Ga", 0.1667, 0.8333, 0.3733], ["Ga", 0.0, 0.0, 0.3733], ["Ga", 0.1667, 0.3333, 0.3733], ["Ga", 0.3333, 0.6667, 0.3733], ["Ga", 0.3333, 0.1667, 0.3733], ["Ga", 0.5, 0.5, 0.3733], ["Ga", 0.6667, 0.8333, 0.3733], ["Ga", 0.5, 0.0, 0.3733], ["Ga", 0.6667, 0.3333, 0.3733], ["Ga", 0.8333, 0.6667, 0.3733], ["Ga", 0.8333, 0.1667, 0.3733], ["N", 0.1667, 0.6667, 0.3598], ["N", 0.3333, 1.0, 0.3598], ["N", 0.1667, 0.1667, 0.3598], ["N", 0.3333, 0.5, 0.3598], ["N", 0.5, 0.8333, 0.3598], ["N", 0.5, 0.3333, 0.3598], ["N", 0.6667, 0.6667, 0.3598], ["N", 0.8333, 1.0, 0.3598], ["N", 0.6667, 0.1667, 0.3598], ["N", 0.8333, 0.5, 0.3598], ["N", 0.0, 0.8333, 0.3598], ["N", 1.0, 0.3333, 0.3598], ["H", 0.3333, 1.0, 0.3383], ["H", 0.1667, 0.1667, 0.3383], ["H", 0.3333, 0.5, 0.3383], ["H", 0.5, 0.8333, 0.3383], ["H", 0.6667, 0.6667, 0.3383], ["H", 0.6667, 0.1667, 0.3383], ["H", 0.8333, 0.5, 0.3383], ["H", 0.0, 0.8333, 0.3383], ["H", 1.0, 0.3333, 0.3383], ["Ga", 0.0008, 0.4972, 0.0006], ["Ga", 0.1691, 0.834, 0.004], ["Ga", 0.9972, 0.9927, 0.0037], ["Ga", 0.1694, 0.3331, 0.0018], ["Ga", 0.3354, 0.6697, 0.0006], ["Ga", 0.3328, 0.167, 0.998], ["Ga", 0.5043, 0.5011, 0.995], ["Ga", 0.6671, 0.8354, 0.001], ["Ga", 0.5008, 0.0057, 0.9997], ["Ga", 0.6677, 0.3332, 0.9982], ["Ga", 0.8399, 0.6689, 0.9991], ["Ga", 0.8391, 0.165, 0.9978], ["N", 0.1681, 0.6635, 0.0149], ["N", 0.3373, 0.0051, 0.014], ["N", 0.168, 0.1637, 0.0142], ["N", 0.339, 0.5031, 0.0118], ["N", 0.499, 0.8375, 0.0137], ["N", 0.5009, 0.3349, 0.012], ["N", 0.6681, 0.6666, 0.0119], ["N", 0.8327, 0.0001, 0.0146], ["N", 0.6724, 0.1678, 0.0118], ["N", 0.8332, 0.4975, 0.0129], ["N", 0.0009, 0.8303, 0.0158], ["N", 0.001, 0.3311, 0.0138], ["Ga", 0.1667, 0.6654, 0.0555], ["Ga", 0.3348, 0.0021, 0.055], ["Ga", 0.1679, 0.1662, 0.0551], ["Ga", 0.3354, 0.5009, 0.0541], ["Ga", 0.4996, 0.8343, 0.0549], ["Ga", 0.5001, 0.334, 0.0535], ["Ga", 0.6664, 0.6657, 0.0537], ["Ga", 0.8327, 0.0007, 0.0552], ["Ga", 0.6681, 0.1673, 0.0539], ["Ga", 0.8329, 0.4995, 0.0542], ["Ga", 0.9992, 0.8322, 0.056], ["Ga", 0.9995, 0.3326, 0.0548], ["N", 0.0, 0.5, 0.0684], ["N", 0.1667, 0.8333, 0.0684], ["N", 0.0, 0.0, 0.0684], ["N", 0.1667, 0.3333, 0.0684], ["N", 0.3333, 0.6667, 0.0684], ["N", 0.3333, 0.1667, 0.0684], ["N", 0.5, 0.5, 0.0684], ["N", 0.6667, 0.8333, 0.0684], ["N", 0.5, 0.0, 0.0684], ["N", 0.6667, 0.3333, 0.0684], ["N", 0.8333, 0.6667, 0.0684], ["N", 0.8333, 0.1667, 0.0684], ["Ga", 0.0, 0.5, 0.1098], ["Ga", 0.1667, 0.8333, 0.1098], ["Ga", 0.0, 0.0, 0.1098], ["Ga", 0.1667, 0.3333, 0.1098], ["Ga", 0.3333, 0.6667, 0.1098], ["Ga", 0.3333, 0.1667, 0.1098], ["Ga", 0.5, 0.5, 0.1098], ["Ga", 0.6667, 0.8333, 0.1098], ["Ga", 0.5, 0.0, 0.1098], ["Ga", 0.6667, 0.3333, 0.1098], ["Ga", 0.8333, 0.6667, 0.1098], ["Ga", 0.8333, 0.1667, 0.1098], ["N", 0.1667, 0.6667, 0.1233], ["N", 0.3333, 1.0, 0.1233], ["N", 0.1667, 0.1667, 0.1233], ["N", 0.3333, 0.5, 0.1233], ["N", 0.5, 0.8333, 0.1233], ["N", 0.5, 0.3333, 0.1233], ["N", 0.6667, 0.6667, 0.1233], ["N", 0.8333, 1.0, 0.1233], ["N", 0.6667, 0.1667, 0.1233], ["N", 0.8333, 0.5, 0.1233], ["N", 0.0, 0.8333, 0.1233], ["N", 1.0, 0.3333, 0.1233], ["Ga", 0.1667, 0.6667, 0.1646], ["Ga", 0.3333, 1.0, 0.1646], ["Ga", 0.1667, 0.1667, 0.1646], ["Ga", 0.3333, 0.5, 0.1646], ["Ga", 0.5, 0.8333, 0.1646], ["Ga", 0.5, 0.3333, 0.1646], ["Ga", 0.6667, 0.6667, 0.1646], ["Ga", 0.8333, 1.0, 0.1646], ["Ga", 0.6667, 0.1667, 0.1646], ["Ga", 0.8333, 0.5, 0.1646], ["Ga", 0.0, 0.8333, 0.1646], ["Ga", 1.0, 0.3333, 0.1646], ["N", 0.0, 0.5, 0.1782], ["N", 0.1667, 0.8333, 0.1782], ["N", 0.0, 0.0, 0.1782], ["N", 0.1667, 0.3333, 0.1782], ["N", 0.3333, 0.6667, 0.1782], ["N", 0.3333, 0.1667, 0.1782], ["N", 0.5, 0.5, 0.1782], ["N", 0.6667, 0.8333, 0.1782], ["N", 0.5, 0.0, 0.1782], ["N", 0.6667, 0.3333, 0.1782], ["N", 0.8333, 0.6667, 0.1782], ["N", 0.8333, 0.1667, 0.1782], ["Ga", 0.0, 0.5, 0.2195], ["Ga", 0.1667, 0.8333, 0.2195], ["Ga", 0.0, 0.0, 0.2195], ["Ga", 0.1667, 0.3333, 0.2195], ["Ga", 0.3333, 0.6667, 0.2195], ["Ga", 0.3333, 0.1667, 0.2195], ["Ga", 0.5, 0.5, 0.2195], ["Ga", 0.6667, 0.8333, 0.2195], ["Ga", 0.5, 0.0, 0.2195], ["Ga", 0.6667, 0.3333, 0.2195], ["Ga", 0.8333, 0.6667, 0.2195], ["Ga", 0.8333, 0.1667, 0.2195], ["N", 0.1667, 0.6667, 0.233], ["N", 0.3333, 1.0, 0.233], ["N", 0.1667, 0.1667, 0.233], ["N", 0.3333, 0.5, 0.233], ["N", 0.5, 0.8333, 0.233], ["N", 0.5, 0.3333, 0.233], ["N", 0.6667, 0.6667, 0.233], ["N", 0.8333, 1.0, 0.233], ["N", 0.6667, 0.1667, 0.233], ["N", 0.8333, 0.5, 0.233], ["N", 0.0, 0.8333, 0.233], ["N", 1.0, 0.3333, 0.233], ["H", 0.3333, 1.0, 0.2546], ["H", 0.1667, 0.1667, 0.2546], ["H", 0.3333, 0.5, 0.2546], ["H", 0.5, 0.8333, 0.2546], ["H", 0.6667, 0.6667, 0.2546], ["H", 0.6667, 0.1667, 0.2546], ["H", 0.8333, 0.5, 0.2546], ["H", 0.0, 0.8333, 0.2546], ["H", 1.0, 0.3333, 0.2546], ["O", 0.2801, 0.3023, 0.8787], ["Nd", 0.4951, 0.6467, 0.6621], ["Nd", 0.9455, 0.3577, 0.9202], ["Nd", 0.3108, 0.6824, 0.8917], ["Nd", 0.1286, 0.71, 0.7573], ["O", 0.8519, 0.1963, 0.632], ["O", 0.4806, 0.9721, 0.632], ["O", 0.5402, 0.4158, 0.8574], ["Nd", 0.0968, 0.0906, 0.8687], ["O", 0.739, 0.072, 0.7492], ["O", 0.1391, 0.336, 0.632], ["Al", 0.1543, 0.2034, 0.7462], ["O", 0.2684, 0.8952, 0.8195], ["O", 0.8191, 0.5434, 0.8305], ["Nd", 0.8381, 0.7713, 0.7707], ["Al", 0.6481, 0.7564, 0.7205], ["Al", 0.9201, 0.5215, 0.8037], ["O", 0.3139, 0.6831, 0.6732], ["O", 0.4102, 0.7231, 0.8138], ["Nd", 0.3135, 0.3538, 0.9263], ["O", 0.8947, 0.5991, 0.774], ["O", 0.6423, 0.8574, 0.9635], ["O", 0.6541, 0.3173, 0.9588], ["O", 0.9294, 0.1022, 0.8398], ["O", 0.5073, 0.4963, 0.9556], ["Al", 0.5318, 0.6962, 0.8359], ["O", 0.1448, 0.1347, 0.7796], ["O", 0.0302, 0.5063, 0.9622], ["O", 0.1419, 0.709, 0.9165], ["O", 0.0269, 0.2564, 0.7447], ["O", 0.0591, 0.8866, 0.6804], ["Nd", 0.314, 0.8861, 0.6657], ["O", 0.8302, 0.8237, 0.7224], ["Al", 0.0131, 0.9125, 0.7153], ["O", 0.3472, 0.1247, 0.8505], ["O", 0.5372, 0.5831, 0.7075], ["O", 0.8933, 0.1075, 0.6909], ["O", 0.3144, 0.3715, 0.6836], ["Nd", 0.719, 0.5311, 0.9305], ["O", 0.1247, 0.0991, 0.716], ["Al", 0.4974, 0.8579, 0.9481], ["O", 0.8656, 0.6784, 0.9613], ["Nd", 0.5072, 0.2993, 0.6607], ["Al", 0.3753, 0.4138, 0.8517], ["Al", 0.501, 0.2469, 0.8708], ["O", 0.5099, 0.4851, 0.6333], ["O", 0.8536, 0.4843, 0.9015], ["O", 0.4367, 0.0314, 0.7657], ["O", 0.5998, 0.61, 0.8136], ["Nd", 0.0717, 0.8799, 0.9313], ["O", 0.9795, 0.9795, 0.9648], ["O", 0.0659, 0.1078, 0.9177], ["Nd", 0.3967, 0.5395, 0.7796], ["Nd", 0.6499, 0.0357, 0.8667], ["O", 0.8537, 0.7657, 0.9069], ["O", 0.8622, 0.674, 0.6316], ["O", 0.0515, 0.5771, 0.7185], ["Al", 0.9987, 0.3552, 0.6438], ["O", 0.5132, 0.0749, 0.6858], ["O", 0.4983, 0.0163, 0.958], ["O", 0.1487, 0.9171, 0.8816], ["O", 0.6621, 0.0801, 0.8131], ["Al", 0.163, 0.6704, 0.9509], ["Nd", 0.5771, 0.1698, 0.7295], ["Al", 0.8373, 0.5088, 0.6428], ["Nd", 0.2219, 0.5219, 0.7097], ["O", 0.1066, 0.6037, 0.8018], ["O", 0.6439, 0.8315, 0.6331], ["O", 0.8102, 0.2904, 0.7173], ["O", 0.3148, 0.1542, 0.6358], ["O", 0.9431, 0.8579, 0.8415], ["O", 0.3274, 0.3733, 0.8164], ["Nd", 0.7758, 0.921, 0.923], ["Nd", 0.3332, 0.1229, 0.799], ["O", 0.3436, 0.1619, 0.9586], ["O", 0.8806, 0.1655, 0.959], ["O", 0.6074, 0.8396, 0.6941], ["O", 0.8152, 0.1214, 0.9009], ["O", 0.4163, 0.9196, 0.8715], ["Nd", 0.6857, 0.0218, 0.6638], ["Al", 0.6373, 0.4767, 0.8252], ["O", 0.1698, 0.8184, 0.9663], ["O", 0.1826, 0.4596, 0.9129], ["O", 0.3054, 0.6485, 0.7512], ["O", 0.3155, 0.3707, 0.7427], ["Al", 0.9148, 0.4452, 0.6991], ["O", 0.167, 0.298, 0.9638], ["Nd", 0.958, 0.6833, 0.8704], ["O", 0.6045, 0.7299, 0.7571], ["Al", 0.8347, 0.9203, 0.832], ["O", 0.8552, 0.341, 0.8047], ["O", 0.9802, 0.4931, 0.6289], ["O", 0.6881, 0.3616, 0.6292], ["Al", 0.4242, 0.4046, 0.7131], ["O", 0.0218, 0.3943, 0.6793], ["Al", 0.6831, 0.2472, 0.8185], ["Nd", 0.9187, 0.1713, 0.7931], ["O", 0.5381, 0.8437, 0.913], ["O", 0.4186, 0.5852, 0.8615], ["O", 0.6402, 0.2342, 0.855], ["Al", 0.0265, 0.1449, 0.9518], ["O", 0.1472, 0.8281, 0.6307], ["O", 0.0583, 0.8627, 0.7466], ["O", 0.8125, 0.4861, 0.6782], ["O", 0.5801, 0.3182, 0.8045], ["Al", 0.2839, 0.9404, 0.8575], ["Al", 0.498, 0.1759, 0.9438], ["Al", 0.2456, 0.7234, 0.8229], ["O", 0.3384, 0.707, 0.9602], ["Al", 0.8727, 0.1722, 0.7237], ["O", 0.9925, 0.9792, 0.6321], ["Al", 0.0043, 0.8369, 0.6453], ["Nd", 0.5632, 0.9162, 0.7782], ["O", 0.1702, 0.6863, 0.8564], ["Nd", 0.1101, 0.1596, 0.6684], ["O", 0.671, 0.8465, 0.8495], ["O", 0.8001, 0.9287, 0.7958], ["O", 0.4965, 0.2348, 0.9085], ["O", 0.508, 0.3111, 0.7103]]}, "definitions": "The barrier for holes is the channel's valence edge less the insulator's, and that for electrons is the insulator's conduction edge less the channel's. By our own rule, the glass's valence edge passes over one filled level for every 20 anions, which in oxides usually puts it 0.2 to 0.7 eV under the highest, and with nitrogen can put it further. Its conduction edge passes over up to as many empty levels that are spread over fewer than ten atoms.", "run_times": ["r²SCAN and HSE06 on the channel's crystal in our DFT code (4 atoms): 11 s on 16 vCPUs (Intel Xeon).", "melt, quench and vibrations of the glass with PET-MAD, 6 runs (105 atoms): 1,451 to 5,442 s each on 4 vCPUs (AMD EPYC, Intel Xeon).", "r²SCAN relaxation of the glass in our DFT code, 6 runs (105 atoms): 212 to 627 s each on 16 vCPUs (AMD EPYC, Intel Xeon).", "levels of the glass in our DFT code, once with HSE06 and twice with dielectric-dependent PBE0, 6 runs (105 atoms): 181 to 451 s each on 16 vCPUs (AMD EPYC).", "melt and quench of the insulator on the channel with PET-MAD, 10 runs (287 atoms): 630 to 2,578 s each on 16 vCPUs (AMD EPYC, Intel Xeon).", "r²SCAN relaxation of the stack in our DFT code, 10 runs (377 atoms): 400 to 928 s each on 16 vCPUs (AMD EPYC, Intel Xeon)."]}